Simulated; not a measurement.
{"formula": "Ni5GaB2", "space_group": "Immm", "property": "optical response and colour of a metal", "method": {"name": "r²SCAN", "program": "dft", "known_error": "In our tests on 21 metals, its reflectance near 633 nm missed the measured one by 4 percentage points in the median, but by 19 to 28 in copper, TiN and AuAl₂, and in an earlier test by 38 in VN."}, "notes": ["The spectrum is that of independent particles, without local fields or spin–orbit coupling. The free electrons' damping isn't calculated, but taken as 0.1 eV. The transitions between bands are smeared by 0.1 eV, and their lifetimes, which would smooth peaks and dips, are left out.", "A reflectance is a flat surface's at normal incidence, and the colour is that of its mirror reflection in daylight. They and ε are means over polarisations. The film is free-standing and has that mean ε, and the sunlight is AM1.5G. The sphere is far smaller than the wavelength, and a value for a range is a mean over photon energy.", "The lowest plasmon is taken as the first energy at which ε₁ rises through zero with an ε₂ under 2, or under 5 if that zero is sharp. The strongest peak of energy loss can lie far higher. Over 8 eV ε₁ often grazes zero, so the plasmon can be many eV wide, and another zero could have counted. Its energy hasn't been tested against measurement."], "values": {"unscreened_plasma_energy_of_free_electrons_eV": 4.3, "least_unscreened_plasma_energy_over_polarisations_eV": 3.47, "polarisation_of_plasmon_and_onset": "along c", "lowest_plasmon_eV": 19.83, "interband_onset_eV": null, "reflectance_percent": {"450 nm": 48, "550 nm": 53, "633 nm": 60, "650 nm": 62}, "permittivity_at_633_nm": {"ε1": -6.4, "ε2": 16}, "interband_ε2": {"0.5 eV": 92, "0.75 eV": 49, "1 eV": 42, "1.25 eV": 32, "1.5 eV": 26, "2 eV": 15, "3 eV": 11, "5 eV": 10}, "plasmonic_quality_−ε1/ε2_at_633_nm": 0.39, "colour_CIELAB": {"L*": 78, "a*": 2, "b*": 5, "C*": 5}, "sunlight_absorbed_by_an_opaque_piece_percent": 38, "daylight_through_a_10_nm_film_percent": 28, "width_of_hyperbolic_range_eV": 0.0, "absorption_of_a_small_sphere_in_water_um2_per_um3": {"400 to 700 nm": 19, "700 to 1350 nm": 4.6}, "mean_interband_ε2_from_800_to_2500_nm": 44}, "structure": {"cell": {"a": 3.081, "b": 5.038, "c": 10.3}, "sites": [["Ni", "2a", 0, 0, 0], ["Ni", "8l", 0, 0.2545, 0.3474], ["Ga", "2d", 0.5, 0, 0.5], ["B", "4i", 0, 0, 0.1972]], "relaxed_in": "r²SCAN", "starting_structure": "a calculated one from the Alexandria database"}, "ground_state": {"method": "r²SCAN", "program": "dft", "energy_above_hull_meV_per_atom": 57, "magnetic_order": "none"}, "notes_on_the_results": {"notes": ["The free electrons' plasma energy is 4.30 eV (4.3 along a, 3.5 along b and 5.0 along c). The plasmon is given for light polarised along c, where the crystal conducts best. That polarisation's ε₁ first rises through zero at 3.88 eV, but with an ε₂ of 6.6 that is too damped to count as a plasmon. The lowest zero that is sharp, or has little loss, is the plasmon at 19.83 eV.", "Up to 8 eV, the mean ε₂ of the transitions between bands has a local peak of 11 at 4.8 eV. For light polarised along c, the ε₂ of the transitions between bands is already over 1 at 0.3 eV, the lowest energy that is looked at, so no onset is given. A clear window, in which it stays under 1 just above the plasmon, is looked for only where the plasmon lies under 5 eV.", "At 633 nm, depending on the polarisation, it reflects 59% along a, 62% along b and 60% along c, a contrast of 2 points by the unrounded values.", "The absorption of a small sphere of it in water has no strong, clear peak between 0.5 and 5 eV, but rises to 47 μm² per μm³ by 5 eV. The sphere's plasmon needs ε₁ near −3.5 and a small ε₂.", "From 2.51 eV to 3.88 eV, ε₁ is negative for one polarisation and positive for another, and that is the widest of several such stretches. But to count as hyperbolic it has to be larger in size than ε₂ in both, and no such range is 0.05 eV wide. Within that stretch it comes nearest at 2.88 eV, where ε is −3.5 + 12i along a, 3.4 + 9.9i along b and −4.0 + 12i along c."]}, "run_times": {"this_property": ["r²SCAN single point with independent-particle optics (8 atoms, 960 k-points, 480-point k-mesh for the optics, 109 bands, k·p interpolation between the k-points): 1.9 min on 4 vCPUs (Intel Xeon)."]}}